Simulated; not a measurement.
{"formula": "Li2PbBeO4", "space_group": "I-4", "property": "effective masses", "method": {"name": "r²SCAN without spin–orbit coupling or phonons, as the bare bands' conductivity masses, averaged over each edge's carriers at 300 K", "program": "The DFT code and BoltzTraP2 26.3.1", "known_error": "In our tests against HSE06 with spin–orbit coupling, r²SCAN's mean masses were 8% off for the electrons of 12 semiconductors and 13% off for the holes of nine, which were mostly too light."}, "notes": ["A carrier's mass is the harmonic mean over directions.", "The distance to the next band is the least at one k-point, among the states within 0.1 eV of the edge.", "The remaining notes are on the crystal's structure and ground state.", "The gap in r²SCAN is typically 20 to 30% too narrow, by our tests."], "structure": {"cell": {"a": 4.514, "c": 8.403}, "sites": [["Li", "2a", 0, 0, 0], ["Li", "2c", 0, 0.5, 0.25], ["Pb", "2b", 0, 0, 0.5], ["Be", "2d", 0, 0.5, 0.75], ["O", "8g", 0.205, 0.2691, 0.8573]], "relaxed_in": "r²SCAN", "starting_structure": "a calculated one from the Alexandria database"}, "values": {"electron_mass_mₑ": 0.49, "electron_masses_by_direction_mₑ": {"in the ab plane": 0.5, "along c": 0.48}, "electron_density_of_states_mass_mₑ": 0.47, "effective_density_of_conduction_states_at_300_K_per_cm3": 8.2e+18, "conduction_bottom_at": "Γ", "distance_to_the_next_conduction_band_eV": 4.64, "hole_mass_mₑ": 2.9, "hole_masses_by_direction_mₑ": {"in the ab plane": 3.1, "along c": 2.4}, "hole_density_of_states_mass_mₑ": 5.9, "effective_density_of_valence_states_at_300_K_per_cm3": 3.6e+20, "valence_top_at": "Γ", "distance_to_the_next_valence_band_eV": 0.0}, "ground_state": {"method": "r²SCAN", "program": "dft", "energy_above_hull_meV_per_atom": 58, "magnetic_order": "none"}, "notes_on_the_results": {"notes": ["Two bands meet at the valence top, to within 5 meV."]}, "run_times": {"this_property": ["r²SCAN single point with band energies, 5 runs (8 atoms, 5×5×5 k-mesh): from 10 s (bands at 92 k-points) to 36 s (bands at 320 k-points) on 4 vCPUs (Intel Xeon), summing to 87 s.", "BoltzTraP2, band interpolation and Boltzmann transport (8 atoms, 4 bands, 611 irreducible k-points): 9 s on 4 vCPUs (Intel Xeon).", "Together these used 6.4 vCPU-minutes."]}}